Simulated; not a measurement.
{"formula": "Ba2LaIrO6", "space_group": "P4_2/m", "property": "Bader charges", "method": {"name": "r²SCAN, with Bader's analysis of the density", "program": "our DFT code", "known_error": "In our tests on over 100 crystals, our DFT code's and VASP's mean charges of an element differed by 0.01 e in the median, and by about 0.3 e at most, in perchlorates, where our DFT code's match a calculation with all the electrons."}, "notes": ["Sites are numbered by element in the order of the structure's list, and are given only where an element's atoms differ by 0.05 e or more.", "A Bader charge is not an oxidation state: in a salt it's usually smaller, and in an alloy it also counts how the atoms share the space.", "Our own script averages the atoms' charges, and gives any maximum of the density on a bond between two like atoms of a non-metal or metalloid to those atoms.", "The values leave out spin–orbit coupling.", "The remaining notes are on the crystal's structure and ground state.", "The crystal's structure is within 0.1 Å of space group I4/m.", "The ground state's band edges weren't searched for again with spin–orbit coupling, so its gap with that may be too wide. The ground state's two gaps alone don't show whether spin–orbit coupling has inverted the bands.", "The magnetic orders were compared without spin–orbit coupling, which is strong on Ir, and can change which is lowest.", "r²SCAN can choose the wrong magnetic order, or give one to a crystal that really has none."], "caution": "The crystal's structure or ground state is in some doubt; see the notes after the results.", "values": {"mean_charges_e": {"Ba": 1.58, "La": 2.06, "Ir": 2.07, "O": -1.22}, "charges_of_unlike_sites_e": {"O1": -1.23, "O2": -1.23, "O3": -1.19}, "mean_basin_volumes_Å3": {"Ba": 23.7, "La": 17.3, "Ir": 11.1, "O": 13.6}}, "structure": {"cell": {"a": 6.032, "c": 8.661}, "sites": [["Ba", "2e", 0, 0, 0.25], ["Ba", "2f", 0.5, 0.5, 0.25], ["La", "2c", 0, 0.5, 0], ["Ir", "2d", 0, 0.5, 0.5], ["O", "4i", 0, 0.5, 0.2697], ["O", "4j", 0.2347, 0.1948, 0], ["O", "4j", 0.3127, 0.7417, 0]], "relaxed_in": "r²SCAN", "starting_structure": "a calculated one from the Materials Project"}, "ground_state": {"method": "r²SCAN", "program": "our DFT code", "energy_above_hull_meV_per_atom": 0, "magnetic_order": "antiferromagnetic"}, "notes_on_the_results": {"notes": ["The remaining notes are on the crystal's structure and ground state.", "The crystal's relaxation began in space group P2_1/c with 20 atoms in the primitive cell, and ended within 0.03 Å of the higher symmetry of space group P4_2/m.", "Without a U, the gap in r²SCAN of a compound with moments on an open d shell can be several times too narrow.", "By the formula's charges, its Ir has four 5d electrons, and in an octahedron spin–orbit coupling usually leaves such an ion with no moment (J = 0). So the real crystal may well have no moments on Ir, and no order of them. In our tests K₂OsBr₆ and Ba₂YIrO₆ kept their moments even with the coupling, though both are really non-magnetic (Warzanowski et al., doi:10.1103/PhysRevB.108.125120, 2023; and Hammerath et al., arXiv:1707.06027, 2017)."]}, "run_times": {"this_property": ["Our DFT code, r²SCAN single point with Bader charges (40 atoms, 128 k-points, spin-polarised): 2.4 min on 16 vCPUs (AMD EPYC)."]}}